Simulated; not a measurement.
{"formula": "Fe3Sb", "space_group": "Fm-3m", "property": "orbital make-up of the electronic states", "method": {"name": "r²SCAN, with Löwdin's projections of the states", "program": "our DFT code", "known_error": "In our tests on 61 crystals, our DFT code and VASP agreed within 0.05 eV on a centre and 1 point on a share nine times in ten, but another choice of orbitals often changes a share by 10 to 60% of itself, and typically moves a centre by 0.1 eV, or by 0.3 for an early metal's d and 0.7 for a metal's p."}, "notes": ["Our DFT code projects the states on free atoms' orbitals, made orthogonal by Löwdin's method, and our own script averages over energy, so counts and shares are approximate.", "A shell's centre is the mean energy of the middle 80% of its filled states, over all its element's atoms, and its marks are the means around their 10% and 90% points. Its count includes its share of the bonds, so a formally empty shell has one too.", "Energies are from the Fermi level, and states are counted down to −12 eV, or −17 for Sb 5s and Sb 5p. A shell may have gaps between its marks, so its centre is a mean and needn't be a level. Weight in a distant band can pull a mark far out, and the centre too.", "Densities of states are of both spins, and are converged to about 5%, except beside narrow peaks and in dips. Those at the Fermi level are averaged over about 0.1 eV, so beside a steep edge they take in its tail.", "The rest of the states lies in shells that aren't named, such as most elements' outer s, or in no orbital, as between the atoms. Most metals' empty p shells aren't projected on, so their neighbours' counts and shares take in part of that weight.", "These states are calculated without spin–orbit coupling, which would split Sb 5p.", "The remaining notes are on the crystal's structure and ground state.", "r²SCAN puts the magnetic metals Cr, Fe and Co too low in energy beside many of their compounds, so one that has been made can seem unstable, most of all where that element is among its competing phases.", "r²SCAN can give a metal moments that are too large, or that the real one lacks, and can choose the wrong order."], "caution": "The crystal's structure or ground state is in some doubt; see the notes after the results.", "structure": {"cell": {"a": 6.005}, "sites": [["Fe", "4a", 0, 0, 0], ["Fe", "8c", 0.25, 0.25, 0.25], ["Sb", "4b", 0.5, 0.5, 0.5]], "relaxed_in": "r²SCAN", "starting_structure": "a calculated one from the Open Quantum Materials Database"}, "values": {"filled_shells": {"Fe 3d": {"electrons_per_atom": 6.9, "centre_eV": -2.56, "lower_mark_eV": -4.7, "upper_mark_eV": -0.8}, "Sb 5s": {"electrons_per_atom": 1.5, "centre_eV": -11.27, "lower_mark_eV": -12.3, "upper_mark_eV": -6.8}, "Sb 5p": {"electrons_per_atom": 3.8, "centre_eV": -5.19, "lower_mark_eV": -7.2, "upper_mark_eV": -2.0}}, "states_at_the_fermi_level_per_eV_per_atom": 0.71, "mean_states_per_eV_per_atom_in_ranges_from_the_fermi_level": {"−1.5 to 0 eV": 0.9, "−0.3 to 0 eV": 0.73, "0 to 0.3 eV": 0.66, "0 to 1.5 eV": 0.6}, "shares_at_the_fermi_level_percent": {"Fe 3d": 83, "Sb 5p": 8, "Sb 5s": 1, "the rest": 8}, "states_at_the_fermi_level_per_eV_per_atom_of_its_element": {"Fe 3d": 0.79, "Sb 5s": 0.036, "Sb 5p": 0.23}}, "ground_state": {"method": "r²SCAN", "program": "our DFT code", "energy_above_hull_meV_per_atom": 150, "magnetic_order": "ferromagnetic"}, "notes_on_the_results": {"notes": ["Within 1.5 eV of the Fermi level the density of states, per eV and atom and averaged over about 0.1 eV, is highest (1.81) at the lower end of that range. Within 1.5 eV of the Fermi level it is lowest (0.13) at +0.85 eV.", "The remaining notes are on the crystal's structure and ground state.", "Another structure of this formula, one from the Materials Project in space group P6_3/mmc, lies 77 meV per atom below the crystal."]}, "run_times": {"this_property": ["Our DFT code, r²SCAN single point with density of states (4 atoms, 10×10×10 k-mesh, 19×19×19 k-mesh for the density of states, spin-polarised): 32 s on 4 vCPUs (AMD EPYC)."]}}